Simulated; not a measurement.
{"formula": "Cs2MnP4O12", "space_group": "P2_1/c", "property": "refractive index and optical absorption", "method": {"name": "r²SCAN+U by independent particles, moved to HSE06's gap, without excitons, local fields, phonons or spin–orbit coupling", "program": "dft", "known_error": "We have no test on magnets, and in our tests on 54 other crystals with direct gaps over 1.2 eV, it missed the refractive index measured below the gap by 3% on average."}, "notes": ["In a magnet one shift for all transitions is crude, and those within an ion's own shell, which colour many such crystals, are missing.", "The onsets share the error of HSE06's gap. We have no test on such salts of divalent manganese, and in our tests on ten ionic halides without moments, to which it gave 4 to 6 eV, HSE06 was 1.1 to 2.6 eV narrower than the measured band gap.", "The remaining notes are on the crystal's structure and ground state.", "In our tests on oxides of divalent Mn or Ni, the gap in r²SCAN with a U was mostly too narrow, by up to 1.8 eV.", "r²SCAN+U can choose the wrong magnetic order, or give one to a crystal that really has none."], "structure": {"cell": {"a": 7.996, "b": 13.307, "c": 12.618, "beta": 116.21}, "sites": [["Cs", "4e", 0.0606, 0.1216, 0.1353], ["Cs", "4e", 0.429, 0.1254, 0.8431], ["Mn", "4e", 0.2465, 0.1448, 0.4865], ["P", "4e", 0.0831, 0.5922, 0.9132], ["P", "4e", 0.1088, 0.6876, 0.7034], ["P", "4e", 0.4273, 0.6738, 0.331], ["P", "4e", 0.4466, 0.574, 0.1215], ["O", "4e", 0.0596, 0.2461, 0.3466], ["O", "4e", 0.0867, 0.0155, 0.3828], ["O", "4e", 0.0931, 0.1366, 0.5938], ["O", "4e", 0.1149, 0.5977, 0.6364], ["O", "4e", 0.1536, 0.6619, 0.8378], ["O", "4e", 0.2413, 0.6171, 0.0427], ["O", "4e", 0.2932, 0.7482, 0.229], ["O", "4e", 0.3339, 0.6231, 0.3946], ["O", "4e", 0.392, 0.2274, 0.1004], ["O", "4e", 0.4147, 0.1429, 0.3899], ["O", "4e", 0.4525, 0.0362, 0.6046], ["O", "4e", 0.4623, 0.5885, 0.2519]], "relaxed_in": "r²SCAN+U (U = 1.7 eV on Mn)", "starting_structure": "a measured one from the Crystallography Open Database"}, "values": {"refractive_index_at_long_wavelengths": 1.59, "electronic_permittivity": 2.51, "refractive_index_at_589_nm": 1.6, "refractive_index_at_589_nm_by_polarisation": {"nearly perpendicular to the ab plane": 1.59, "at 8° from a": 1.6, "along b": 1.61}, "birefringence_at_long_wavelengths": 0.017, "birefringence_at_589_nm": 0.018, "abbe_number": 74, "onset_of_direct_absorption_at_1_per_μm_eV": 6.79, "onset_above_band_gap_eV": 1.08, "onset_of_direct_absorption_at_10_per_μm_eV": 8.39, "direct_absorption_at_589_nm_per_μm": 0, "efficiency_of_an_ideal_solar_cell_0.5_μm_thick_by_direct_absorption_percent": 0.0}, "ground_state": {"method": "r²SCAN+U", "program": "dft", "energy_above_hull_meV_per_atom": 0, "magnetic_order": "antiferromagnetic"}, "notes_on_the_results": {"notes": ["Every transition is moved up by 1.00 eV, which makes the least direct gap 5.71 eV, as in HSE06. That is also its band gap.", "The transition across r²SCAN+U's least direct gap, at Γ, is forbidden or nearly so: its Kane energy 2|p|²/m is under 0.01 eV. The first transition at that point whose mean Kane energy is 1 eV or more lies 2.77 eV higher.", "Direct absorption that is under 1 per μm, but can still matter in a thick piece, begins at the least direct gap of 5.71 eV.", "Some polarisation reaches 1 per μm at 6.77 eV, and at 6.90 eV all of them do, a spread of 0.13 eV. The first polarisation lies along b and the last at 10° from c, 90° apart.", "Up to 13 eV, the mean ε₂, smoothed by 0.1 eV, has a peak of 2.7 at 11.3 eV."]}, "run_times": {"this_property": ["HSE06 single point with band energies (76 atoms, 4 k-points, bands at 6 k-points, spin-polarised): 1.7 min on 32 vCPUs (AMD EPYC).", "r²SCAN+U single point with independent-particle optics (76 atoms, 45 k-points, 516 bands, k·p interpolation between the k-points, spin-polarised): 9.9 min on 16 vCPUs (AMD EPYC).", "r²SCAN+U single point with independent-particle optics (76 atoms, 45 k-points, 1 k-point for the optics, 171 empty bands, spin-polarised): 13 min on 16 vCPUs (AMD EPYC).", "Together these used 6.9 vCPU-hours."]}}